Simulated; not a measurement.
{"formula": "Pd2ZrGa", "space_group": "Fm-3m", "property": "relaxed structure and ground state", "method": {"name": "SCAN", "program": "VASP 6.6.1", "in_general": "The crystal is relaxed with density functional theory in VASP, a plane-wave PAW code, using SCAN, a meta-GGA functional, with spin. DFT starts from a learned potential's guess (PET-MAD or PET-OMat) where that lies near the starting structure, and from the starting structure too where the guess goes far. A few collinear magnetic orders are tried wherever a moment survives, and the relaxation keeps the starting symmetry unless such an order lowers it. All this is at 0 K, for perfectly ordered crystals, without zero-point energy, spin–orbit coupling, a Hubbard U or long-range dispersion forces. VASP gives the energies, forces and stresses, and our own optimiser moves the atoms and the cell, with the stress corrected for the finite cutoff."}, "values": {"volume_Å3_per_atom": 16.31, "density_g_per_cm3": 9.52, "formation_energy_eV_per_atom": -0.794, "band_gap_eV": 0.0, "magnetic_order": "none"}, "structure": {"cell": {"a": 6.39}, "sites": [["Pd", "8c", 0.25, 0.25, 0.25], ["Zr", "4a", 0, 0, 0], ["Ga", "4b", 0.5, 0.5, 0.5]], "relaxed_in": "SCAN", "starting_structure": "a calculated one from the Materials Cloud three-dimensional crystals database, as copied in the data set Massive Atomic Diversity", "before_relaxation": {"space_group": "Fm-3m", "cell": {"a": 6.366}, "sites": [["Pd", "8c", 0.25, 0.25, 0.25], ["Zr", "4a", 0, 0, 0], ["Ga", "4b", 0.5, 0.5, 0.5]]}}, "notes_on_the_results": {"notes": ["Relaxed Pd₂ZrGa: space group Fm-3m, 4 atoms in the primitive cell, 16.31 Å³ per atom, 9.52 g/cm³", "Neighbours: Pd has 4 Ga at 2.77 Å, 4 Zr at 2.77 Å and 6 Pd at 3.19 Å. Zr has 8 Pd at 2.77 Å and 6 Ga at 3.19 Å. Ga has 8 Pd at 2.77 Å and 6 Zr at 3.19 Å.", "Formation energy: −0.794 eV per atom, from fcc Pd (space group Fm-3m, ferromagnetic in SCAN, unlike the real metal), ω-Zr (space group P6/mmm; SCAN puts this form 15 meV per atom lower than hcp Zr) and α-Ga (space group Cmce).", "Magnetism: no moments. No lower state came from starting with parallel spins.", "Band gap (SCAN): none, so it is a metal. The density of states at the Fermi level, averaged over about 0.1 eV, is 0.62 per eV per atom."]}, "run_times": {"this_calculation": ["VASP, SCAN single point, 3 runs (4 atoms, light settings): from 1.7 min (7×7×7 k-mesh) to 36 min (7×7×7 k-mesh, spin-polarised) on 4 vCPUs (Intel Xeon), summing to 62 min.", "The learned potential PET-OMat, finite-difference Hessian to precondition DFT's relaxation, 2 runs (4 atoms): 7 to 9 s each on 4 vCPUs.", "VASP, SCAN relaxation (4 atoms, 7×7×7 k-mesh, 3 steps): 4.9 min on 4 vCPUs (Intel Xeon).", "VASP, SCAN relaxation (4 atoms, 12×12×12 k-mesh, 3 steps): 6.2 min on 16 vCPUs (Intel Xeon).", "VASP, SCAN single point with band energies (4 atoms, 9×9×9 k-mesh, bands at 72 k-points): 4.9 min on 4 vCPUs (Intel Xeon).", "Together these used 6.5 vCPU-hours."]}}